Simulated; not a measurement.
{"formula": "Y4Rh7Sb6", "space_group": "Im-3m", "property": "relaxed structure and formation energy", "method": {"name": "r²SCAN", "program": "dft", "known_error": "On compounds other than oxides and halides in our tests, it missed measured formation enthalpies by 0.06 eV per atom and volumes by 1.6% on average. Its competing phases and elements may have used any of our builds. Put on one zero, their energies agreed within 0.13 meV per atom in nine of ten, but about one magnetic run in fifty ended in another state."}, "notes": ["A learned potential took the relaxation's first steps, and DFT finished it. No distortion of lower symmetry was looked for, except any that an order of spins or orbitals brings, so the crystal may be unstable against one.", "The values with spin–orbit coupling rest on a further run, with no atom moved. All the others leave it out.", "The hull is built from a list of measured and predicted phases of these elements, in the same method. Most of those were relaxed by a learned potential and then loosely by DFT, which in a few left the potential's cell as it was.", "In our tests the cohesive energies of 22 transition metals missed by 0.4 eV per atom on average, and a compound carries its elements' errors in proportion.", "The states at the Fermi level are averaged over about 0.1 eV.", "A label such as Rh1 counts that element's sites, in the structure's order.", "The formation energy is relative to hcp Y (ferromagnetic in r²SCAN, unlike the real metal; the moments lower that metal by about 40 meV per Y atom), fcc Rh and rhombohedral Sb.", "Our list of phases has no other structure of this formula, so none was compared."], "values": {"formation_energy_eV_per_atom": -0.958, "energy_above_hull_meV_per_atom": 0, "cohesive_energy_eV_per_atom": 5.07, "band_gap_eV": 0.0, "states_at_fermi_level_per_eV_per_atom": 0.47, "unenhanced_sommerfeld_coefficient_mJ_per_K2_per_mol_of_atoms": 1.1, "density_g_per_cm3": 8.97, "volume_Å3_per_atom": 19.68, "magnetic_order": "none", "formation_energy_with_spin_orbit_eV_per_atom": -0.954, "band_gap_with_spin_orbit_eV": 0.0, "states_at_fermi_level_with_spin_orbit_per_eV_per_atom": 0.47, "dimensions_of_bonding": 3, "is_polar": false, "nearest_neighbours_Å": {"Rh–Sb": 2.7, "Y–Rh": 3.09}, "neighbours": {"Y": "6 Rh at 3.09 Å and 6 Sb at 3.15 Å [distorted cuboctahedron]", "Rh1": "6 Sb at 2.79 Å [octahedron]", "Rh2": "4 Sb at 2.70 Å, 4 Y at 3.09 Å and 4 Rh at 3.09 Å", "Sb": "5 Rh (4 at 2.70 and 1 at 2.79 Å), 4 Y at 3.15 Å and 1 Sb at 3.17 Å"}, "lowest_mixture_of_other_formulas": [{"formula": "YRhSb", "space_group": "Pnma", "share_of_atoms": 0.618, "formation_energy_eV_per_atom": -1.116, "structure_is_by_analogy": true}, {"formula": "YRh6Sb4", "space_group": "P-6m2", "share_of_atoms": 0.324, "formation_energy_eV_per_atom": -0.636, "structure_is_from": "OQMD"}, {"formula": "RhSb", "space_group": "Pnma", "share_of_atoms": 0.059, "formation_energy_eV_per_atom": -0.524, "structure_is_from": "the Materials Project"}], "energy_above_that_mixture_meV_per_atom": -33}, "structure": {"cell": {"a": 8.746}, "sites": [["Y", "8c", 0.25, 0.25, 0.25], ["Rh", "2a", 0, 0, 0], ["Rh", "12d", 0.25, 0, 0.5], ["Sb", "12e", 0.3185, 0, 0]], "relaxed_in": "r²SCAN", "before_relaxation": {"source": "a calculated one from the Open Quantum Materials Database", "space_group": "Im-3m", "cell": {"a": 8.783}, "sites": [["Y", "8c", 0.25, 0.25, 0.25], ["Rh", "2a", 0, 0, 0], ["Rh", "12d", 0.25, 0, 0.5], ["Sb", "12e", 0.3174, 0, 0]]}}, "notes_on_the_results": {"notes": ["The relaxed crystal is itself among the listed phases, one from OQMD.", "No lower state came from starting with parallel or opposed spins."]}, "run_times": {"relaxation_and_ground_state": ["The learned potential PET-MAD, first guess at the structure, which DFT may not use (17 atoms): 18 s on 4 vCPUs (AMD EPYC).", "r²SCAN single point, 9 runs (17 atoms): from 9 s (108 k-points, light settings) to 21 s (7×7×7 k-mesh) on 4 vCPUs, summing to 2.4 min.", "r²SCAN single point, 3 runs (spin-polarised, light settings): from 12 s (17 atoms, 5×5×5 k-mesh) to 32 s (34 atoms, 54 k-points) on 16 vCPUs (AMD EPYC), summing to 59 s.", "r²SCAN relaxation (17 atoms, 5×5×5 k-mesh, 4 steps): 9 s on 16 vCPUs (AMD EPYC).", "r²SCAN single point with band energies (17 atoms, 6×6×6 k-mesh, bands at 47 k-points): 11 s on 16 vCPUs (AMD EPYC).", "r²SCAN single point with density of states (17 atoms, 4×4×4 k-mesh, 8×8×8 k-mesh for the density of states): 24 s on 4 vCPUs (Intel Xeon).", "r²SCAN+SOC single point with density of states (17 atoms, 4×4×4 k-mesh, 8×8×8 k-mesh for the density of states): 20 s on 16 vCPUs (AMD EPYC).", "Together these used 39 vCPU-minutes."]}}